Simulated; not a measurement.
{"formula": "RaSr2Sb2", "space_group": "P-3m1", "property": "electric field gradients and quadrupole couplings", "method": {"name": "r²SCAN+rVV10", "program": "dft", "known_error": "In our tests on 74 crystals, 83 quadrupole couplings of various elements lay typically 10% from the measured ones, and within 25% four times in five, though small ones can be far off."}, "notes": ["The gradients are for atoms at rest. Vzz is the tensor's principal value of largest size. A coupling is the size of eQVzz/h, for the isotope's tabulated quadrupole moment Q (Stone, IAEA, INDC(NDS)-0833, 2021).", "Spin–orbit coupling is left out, which can move the gradients at and beside Sb. In our tests it moved some heavy elements' by next to nothing, and Bi's in Bi₂Se₃ by over half.", "We haven't compared a gradient at Ra with measurement, so the known error doesn't cover it.", "The remaining notes are on the crystal's structure and ground state.", "Nearly all the compounds of Ra from which the hull is built are copies of like elements' compounds, so a missing competing phase is likelier than usual.", "The gap in r²SCAN+rVV10 is typically 20 to 30% too narrow, by our tests."], "structure": {"cell": {"a": 5.447, "c": 8.529}, "sites": [["Ra", "1a", 0, 0, 0], ["Sr", "2d", "1/3", "2/3", 0.3556], ["Sb", "2d", "1/3", "2/3", 0.7557]], "relaxed_in": "r²SCAN+rVV10", "starting_structure": "a guess, made by putting other elements into another crystal's structure, with its cell estimated from like compounds, by learned potentials and a fit to DFT's volumes"}, "values": {"sites": {"Ra": {"Vzz_1e21_V_per_m2": 2.14, "asymmetry": 0.0}, "Sr": {"Vzz_1e21_V_per_m2": 2.32, "asymmetry": 0.0, "isotope": "87Sr", "quadrupole_coupling_size_MHz": 17.1, "highest_NQR_line_MHz": 2.85}, "Sb": {"Vzz_1e21_V_per_m2": 1.97, "asymmetry": 0.0, "Vzz_axis": "along c (towards a neighbouring Sr)", "isotope": "121Sb", "quadrupole_coupling_size_MHz": 25.8, "highest_NQR_line_MHz": 7.74}}}, "ground_state": {"method": "r²SCAN+rVV10", "program": "dft", "energy_above_hull_meV_per_atom": 0, "magnetic_order": "none"}, "notes_on_the_results": {"notes": ["By Löwdin's projections, Sb's p orbital along the axis of Vzz holds 1.36 electrons, and the two across it 1.37 each on average. These counts move charge from anions to cations, so they compare only between sites with like neighbours, and to about 0.03 electron. In our tests an imbalance of under 0.2 electron followed the gradient poorly."]}, "run_times": {"this_property": ["r²SCAN+rVV10 single point with electric field gradients (5 atoms, 240 k-points): 17 s on 4 vCPUs (Intel Xeon).", "r²SCAN+rVV10 single point (5 atoms, 240 k-points): 23 s on 4 vCPUs (Intel Xeon).", "Together these used 2.7 vCPU-minutes."]}}